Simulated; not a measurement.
{"formula": "Sr3InO", "space_group": "C2/m", "property": "electric field gradients and quadrupole couplings", "method": {"name": "r²SCAN+rVV10", "program": "dft", "known_error": "In our tests on 74 crystals, 83 quadrupole couplings of various elements lay typically 10% from the measured ones, and within 25% four times in five, though small ones can be far off."}, "notes": ["The gradients are for atoms at rest. Vzz is the tensor's principal value of largest size. A coupling is the size of eQVzz/h, for the isotope's tabulated quadrupole moment Q (Stone, IAEA, INDC(NDS)-0833, 2021). A site's number counts its element's sites in the structure's order.", "Spin–orbit coupling is left out, which can move the gradients at and beside In. In our tests it moved some heavy elements' by next to nothing, and Bi's in Bi₂Se₃ by over half."], "caution": "Some of these results are doubtful; see the notes after them.", "values": {"sites": {"Sr1": {"Vzz_1e21_V_per_m2": 11.2, "asymmetry": 0.83, "isotope": "87Sr", "quadrupole_coupling_size_MHz": 82.6, "highest_NQR_line_MHz": 13.0}, "Sr2": {"Vzz_1e21_V_per_m2": 1.12, "asymmetry": 0.03, "isotope": "87Sr", "quadrupole_coupling_size_MHz": 8.27, "highest_NQR_line_MHz": 1.38}, "Sr3": {"Vzz_1e21_V_per_m2": 13.7, "asymmetry": 0.63, "isotope": "87Sr", "quadrupole_coupling_size_MHz": 101, "highest_NQR_line_MHz": 16.3}, "In": {"Vzz_1e21_V_per_m2": -7.07, "asymmetry": 0.64, "Vzz_axis": "at 61° to its shortest bond (to Sr)", "isotope": "115In", "quadrupole_coupling_size_MHz": 132, "highest_NQR_line_MHz": 21.3}, "O": {"Vzz_1e21_V_per_m2": -1.79, "asymmetry": 0.64, "isotope": "17O", "quadrupole_coupling_size_MHz": 1.11, "highest_NQR_line_MHz": 0.312}}}, "structure": {"cell": {"a": 15.119, "b": 3.956, "c": 12.287, "beta": 112.55}, "sites": [["Sr", "4i", 0.0481, 0, 0.3909], ["Sr", "4i", 0.1123, 0, 0.965], ["Sr", "4i", 0.3028, 0, 0.314], ["In", "4i", 0.4153, 0, 0.8193], ["O", "4i", 0.1059, 0, 0.6007]], "relaxed_in": "r²SCAN+rVV10", "starting_structure": "a calculated one from the Alexandria database"}, "ground_state": {"method": "r²SCAN+rVV10", "program": "dft", "energy_above_hull_meV_per_atom": 151, "magnetic_order": "none"}, "notes_on_the_results": {"notes": ["By Löwdin's projections, In's p orbital along the axis of Vzz holds 0.93 electrons, and the two across it 0.73 each on average. These counts move charge from anions to cations, so they compare only between sites with like neighbours, and to about 0.03 electron. In our tests an imbalance of under 0.2 electron followed the gradient poorly.", "At Sr1, Sr2, Sr3 and O, a coarser mesh of k-points may change the gradient by up to a quarter, or by 0.04 × 10²¹ V/m² where it is small.", "Where the asymmetry is near 1, Vzz's sign and axis say little.", "The remaining notes are on the crystal's structure and ground state.", "The crystal lies 151 meV per atom above another structure of this formula, one from OQMD in space group Pm-3m."]}, "run_times": {"this_property": ["r²SCAN+rVV10 single point with electric field gradients, 2 runs (10 atoms): 46 s (1,458 k-points) and 48 s (735 k-points) on 16 vCPUs (Intel Xeon).", "r²SCAN+rVV10 single point (10 atoms, 300 k-points): 11 s on 16 vCPUs (AMD EPYC).", "Together these used 28 vCPU-minutes."]}}